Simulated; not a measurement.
{"formula": "LaCu10Ag", "space_group": "Pmmm", "property": "plasma frequency and Fermi velocity", "method": {"name": "r²SCAN", "program": "The DFT code and BoltzTraP2 26.3.1", "known_error": "In our tests on 28 metals, its plasma frequencies missed the measured ones by 13% in the median and were mostly too high, most of all in the magnets Fe and FeSn, at 1.7 and 2.6 times the measured."}, "notes": ["BoltzTraP2 interpolated the bands from 3696 irreducible k-points. The sums over the Fermi surface are at 300 K, without spin–orbit coupling. The plasma frequency is Drude's, unscreened. All electrons are taken to have one mean free path λ, which isn't calculated. Correlations that make electrons heavier are left out."], "structure": {"cell": {"a": 4.077, "b": 4.948, "c": 8.571}, "sites": [["La", "1a", 0, 0, 0], ["Cu", "1d", 0.5, 0, 0.5], ["Cu", "1f", 0.5, 0.5, 0], ["Cu", "2q", 0, 0, 0.348], ["Cu", "2r", 0, 0.5, 0.191], ["Cu", "4v", 0.5, 0.2516, 0.2571], ["Ag", "1g", 0, 0.5, 0.5]], "relaxed_in": "r²SCAN", "starting_structure": "a calculated one from the Alexandria database"}, "values": {"plasma_frequency_eV": 4.12, "rms_fermi_velocity_1e5_m_per_s": 5.68, "resistivity_times_mean_free_path_1e-16_ohm_m2": 17.2, "lowest_plasma_frequency_eV": 3.45, "highest_plasma_frequency_eV": 5.07, "resistivity_times_mean_free_path_along_best_axis_1e-16_ohm_m2": 12.2, "resistivity_times_mean_free_path_along_worst_axis_1e-16_ohm_m2": 22.2}, "ground_state": {"method": "r²SCAN", "program": "dft", "energy_above_hull_meV_per_atom": 75, "magnetic_order": "none"}, "notes_on_the_results": {"notes": ["The plasma frequency is 5.07 eV along a, 3.64 along b and 3.45 along c, with a root mean square of 4.12. On their own k-mesh, these sums have 0.29 states per eV and atom at the Fermi level.", "The resistivity times λ is 12.2 × 10⁻¹⁶ Ω m² along a, 21.4 along b and 22.2 along c, with a harmonic mean of 17.2."]}, "run_times": {"this_property": ["r²SCAN single point with band energies, 16 runs (12 atoms, 252 k-points): from 15 s (bands at 90 k-points) to 59 s (bands at 320 k-points) on 16 vCPUs, summing to 9.0 min.", "BoltzTraP2, band interpolation and Boltzmann transport, 4 runs (12 atoms, 8 bands): from 6 s (90 irreducible k-points) to 11 s (1,368 irreducible k-points) on 4 vCPUs (AMD EPYC), summing to 30 s.", "BoltzTraP2, band interpolation and Boltzmann transport (12 atoms, 8 bands, 3,696 irreducible k-points): 47 s on 32 vCPUs (AMD EPYC).", "Together these used 2.9 vCPU-hours."]}}